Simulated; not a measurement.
{"formula": "HfTiAu4", "space_group": "P4/mmm", "property": "Mössbauer parameters", "of": {"nucleus": "197Au"}, "method": {"name": "r²SCAN", "program": "dft", "known_error": "Those of linear gold(I) were 11 to 38% too small, and those of square-planar gold(III) up to 1.9 mm/s off, most of all where the measured one is near zero. These runs use the DFT code's usual PAW data, as the ground state did."}, "notes": ["The hyperfine field rests on the calculated magnetic order, leaves out its orbital and dipolar parts, which can be as large, and isn't given as a value. It has hardly been tested at this nucleus, and may be several times off.", "Spin–orbit coupling is left out, which can move the gradients at and beside Hf and Au. In our tests it moved some heavy elements' by next to nothing, and Bi's in Bi₂Se₃ by over half.", "The gradients are those of the magnetic state, whose order, uneven filling of the orbitals or slight distortion can give a site a gradient or an asymmetry that the structure's symmetry forbids.", "The line was fitted to shifts from −1.47 to +2.45 mm/s, so one outside that range may be further off.", "The remaining notes are on the crystal's structure and ground state.", "r²SCAN can give a metal moments that are too large, or that the real one lacks, and can choose the wrong order."], "caution": "The crystal's structure or ground state is in some doubt; see the notes after the results.", "values": {"sites": {"Au1": {"isomer_shift_mm_per_s": null, "quadrupole_splitting_mm_per_s": -1.24, "Vzz_1e21_V_per_m2": -11.7, "asymmetry": 0, "Vzz_axis": "along c (along its bonds to Au and Hf)", "contact_hyperfine_field_T": null}, "Au2": {"isomer_shift_mm_per_s": null, "quadrupole_splitting_mm_per_s": -0.56, "Vzz_1e21_V_per_m2": -5.33, "asymmetry": 0, "Vzz_axis": "along c (along its bonds to Au and Ti)", "contact_hyperfine_field_T": null}}}, "structure": {"cell": {"a": 3.506, "c": 8.623}, "sites": [["Hf", "1a", 0, 0, 0], ["Ti", "1d", 0.5, 0.5, 0.5], ["Au", "2g", 0, 0, 0.3377], ["Au", "2h", 0.5, 0.5, 0.1698]], "relaxed_in": "r²SCAN", "starting_structure": "a calculated one from the Alexandria database"}, "ground_state": {"method": "r²SCAN", "program": "dft", "energy_above_hull_meV_per_atom": 4, "magnetic_order": "ferromagnetic", "kind_of_order_is_decided_in_this_method": false}, "notes_on_the_results": {"notes": ["The parameters are for atoms at rest. Velocities are for the γ ray of 77.3 keV. The splitting has the sign of eQVzz, for the ground level's tabulated quadrupole moment Q of +547 mb (Stone, IAEA, INDC(NDS)-0833, 2021). A site's number counts its element's sites in the structure's order.", "At Au1 the isomer shift comes out as +3.48 mm/s.", "At Au1 the calculation gives a contact hyperfine field of −29.4 T, counted as positive along the crystal's net spin moment.", "At Au2 the isomer shift comes out as +4.16 mm/s.", "At Au2 the calculation gives a contact hyperfine field of −1.0 T, counted as positive along the crystal's net spin moment.", "By Löwdin's projections in the DFT code, Au1's d orbitals hold 9.61 electrons, and dxy + dx²−y² − (dxz + dyz)/2 − dz² is +0.06, with z along the axis of Vzz; Au2's d orbitals hold 9.55 electrons, and dxy + dx²−y² − (dxz + dyz)/2 − dz² is +0.03, with z along the axis of Vzz. These counts move charge from anions to cations, so they compare only between sites with like neighbours, and to about 0.03 electron. A positive imbalance makes Vzz more positive, but uneven p orbitals, which aren't counted, often outweigh it.", "The isomer shift is against a source in Pt, from the density at the nucleus by a straight line that is fitted to the measured shifts of 12 sites. It misses those by nearly a fifth of their range, so the shift isn't given as a value.", "The remaining notes are on the crystal's structure and ground state.", "The magnetic order is undecided, since the lowest states are too close to rank with confidence."]}, "run_times": {"this_property": ["r²SCAN single point with electric field gradients (6 atoms, 3,888 k-points, spin-polarised): 8.4 min on 4 vCPUs (Intel Xeon).", "r²SCAN single point with electric field gradients on a coarser k-mesh as a check (6 atoms, 1,620 k-points, spin-polarised): 1.7 min on 4 vCPUs (Intel Xeon).", "r²SCAN single point (6 atoms, 784 k-points, spin-polarised): 87 s on 4 vCPUs (AMD EPYC).", "Together these used 46 vCPU-minutes."]}}